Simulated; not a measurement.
{"reaction": "AuBr → Au + Br", "what": "Loss of Br from gold monobromide as a radical, in the gas", "about": "Each species is calculated as one uncharged molecule in vacuum, in its lowest form found, whatever its form in a real solid, liquid or vapour. Molecules are chosen to fill series, and some have never been made.", "series": ["Loss of Br from MBr as a radical, in the gas", "Loss of X from AuX as a radical, in the gas"], "method": {"program": "The DFT code, in Gaussian basis sets, with all electrons and scalar relativity (X2C).", "structures": "Shapes, conformers and spins were searched with the learned potential OrbMol-v2. The lowest few of each spin were then relaxed in PBE0-D3(BJ), which also gave the harmonic vibrations. That used x2c-TZVPPall on C and H, and the energies' basis on other atoms.", "energies": "Single points on those structures, each with a search for lower electronic states, in x2c-TZVPPall (quadruple zeta from K on) with added diffuse functions, and with no counterpoise correction. Open shells are unrestricted, and so is a singlet where that lowers it. Each species has the spin that is lowest in ωB97M-V, which is the main method. ωB97M(2) is a double hybrid. Its second-order term can fail badly for a partly filled d shell, above all in the first row.", "CCSD(T)": "On restricted Hartree–Fock orbitals, in x2c-TZVPPall, plus MP2's change on going to x2c-QZVPPall with added diffuse functions. Hf to Hg instead have cc-pwCVTZ-PP and cc-pwCVQZ-PP, with core potentials. The valence is correlated, with any shells just under it, and the rest is frozen. It isn't extrapolated to a complete basis.", "thermal_terms": "An ideal gas at 1 bar, of rigid rotors with PBE0-D3(BJ)'s unscaled harmonic vibrations. The entropy of modes under about 100 cm⁻¹ is damped by Grimme's formula. Only one conformer counts, so entropies and free energies of floppy molecules are rough. All the methods share these terms, and the spin–orbit shift.", "charges_and_bond_orders": "Intrinsic charges and spin populations come from the DFT code's own form of intrinsic atomic orbitals, and bond orders are Wiberg–Mayer indices in similar orbitals.", "spin_orbit_coupling": "Its shift is that of self-consistent two-component PBE0, in a triple-zeta basis with spin–orbit core potentials on heavy atoms. A light degenerate radical has its first-order lowering instead, and a free F, Cl or Br atom has its hydride's shift plus that lowering (an atom's from the DFT code's built-in PBE atom)."}, "check_against_measurements": "This reaction counts as unchecked, as the check had too few cases like it. On 30 measured transition metals' bond enthalpies (nearly all to F, Cl or methyl, and none of them to Zr or Hf), ωB97M-V is off by a mean of 18 kJ/mol (4.8%), and passes the marks that were set beforehand.", "check_of_the_search": "Of 139 random reactions that were searched again, with 2.5 times the effort and other random starts, 0 of 263 species and 2 of 32 saddles came out over 4 kJ/mol lower. The largest fall in a barrier was 41 kJ/mol (13%). The reaction enthalpies moved by a mean of 0.1 kJ/mol (0.04%). That leaves out 1 whose repeat hadn't ended.", "products_less_reactants": {"enthalpy_at_298_K_kJ_per_mol": {"ωB97M-V": 248.1, "PBE0-D3(BJ)": 253.7, "r²SCAN-D4": 266.6, "ωB97M(2)": 256.7, "CCSD(T)": 251.3}, "agreement": "The 5 values agree on its sign. They span 19 kJ/mol, or 7% of ωB97M-V's.", "its_parts_kJ_per_mol": {"ωB97M-V electronic energy": 260.0, "spin–orbit shift": -12.8, "PBE0-D3(BJ) zero-point energy": -1.5, "heating to 298 K": 2.5}, "PBE0-D3(BJ)_entropy_at_298_K_J_per_mol_K": 93, "ωB97M-V_Gibbs_energy_at_1_bar_kJ_per_mol": {"298 K": 220, "500 K": 202, "700 K": 182}, "D3(BJ)_dispersion's_part_of_PBE0's_value_kJ_per_mol": 3.6}, "the_broken_bond_in_PBE0-D3(BJ)": {"ligand": "Br", "distances_Å": {"Au–Br": 2.335}, "bond_order": 0.91, "relaxed_force_constant_N_per_m": 220, "ligand's_intrinsic_charge_e": -0.36, "ligand's_Bader_charge_e": -0.26, "electronic_energy_to_part_the_unrelaxed_fragments_kJ_per_mol": 265, "their_relaxation_afterwards_kJ_per_mol": {"the rest": 0, "the ligand": 0}}, "ceilings_on_the_rate": {"method": "A rough ceiling, as no path was searched: the equilibrium constant, times the rate at which the two products would rejoin if every collision of hard spheres 5 Å across did so, and at most kT/h. A barrier to rejoining, a change of spin or the need to line up makes the real rate lower, perhaps by powers of ten. It's the forward rate alone, in the high-pressure limit, so a small molecule at a reactor's pressure can be far slower, and a surface far faster. The rates aren't checked against measurements, and an error of 10 kJ/mol changes one 8-fold at 300 °C. The methods share their entropies, whose error can be tenfold too, and isn't in the spread.", "200 °C": {"log10_of_the_rate_per_s": {"ωB97M-V": -12.8, "PBE0-D3(BJ)": -13.4, "r²SCAN-D4": -14.9, "ωB97M(2)": -13.8, "CCSD(T)": -13.2}, "spread_across_methods_in_powers_of_ten": 2.0, "in_ωB97M-V": {"set_by": "the products' parting", "ΔH_kJ_per_mol": 249, "log10_of_the_prefactor_of_exp(−ΔH/RT)_per_s": 14.7}}, "300 °C": {"log10_of_the_rate_per_s": {"ωB97M-V": -8.1, "PBE0-D3(BJ)": -8.6, "r²SCAN-D4": -9.8, "ωB97M(2)": -8.8, "CCSD(T)": -8.4}, "spread_across_methods_in_powers_of_ten": 1.7, "in_ωB97M-V": {"set_by": "the products' parting", "ΔH_kJ_per_mol": 249, "log10_of_the_prefactor_of_exp(−ΔH/RT)_per_s": 14.7}}, "400 °C": {"log10_of_the_rate_per_s": {"ωB97M-V": -4.7, "PBE0-D3(BJ)": -5.2, "r²SCAN-D4": -6.2, "ωB97M(2)": -5.4, "CCSD(T)": -5.0}, "spread_across_methods_in_powers_of_ten": 1.4, "in_ωB97M-V": {"set_by": "the products' parting", "ΔH_kJ_per_mol": 250, "log10_of_the_prefactor_of_exp(−ΔH/RT)_per_s": 14.7}}}, "species": [{"species": "AuBr", "name": "gold monobromide", "formula": "AuBr", "spin": "singlet", "spins_tried": ["singlet", "triplet"], "starts_relaxed": {"by the learned potential": 14, "by DFT, until clearly higher": 2}, "in_PBE0-D3(BJ)": {"bonds_to_the_centre": [{"ligand": "Br", "count": 1, "distances_Å": {"Au–Br": 2.335}, "bond_order": 0.91, "relaxed_force_constant_N_per_m": 220, "ligand's_intrinsic_charge_e": -0.36}], "centre's_charge_e": {"intrinsic": 0.36, "Bader": 0.26}, "dipole_moment_D": 3.37, "highest_filled_level_eV": -7.66, "orbital_gap_eV": 3.94, "zero_point_energy_kJ_per_mol": 1.5, "entropy_at_298_K_J_per_mol_K": 263, "strongest_harmonic_infrared_bands_[cm⁻¹,km/mol]": [[256, 4]], "atoms_Å": "Au 0.000 0.000 0.000; Br 0.408 0.949 2.094"}}, {"species": "Au", "name": "gold atom", "formula": "Au", "spin": "doublet", "⟨S²⟩_in_ωB97M-V": 0.751, "in_PBE0-D3(BJ)": {"centre's_intrinsic_spin_population": 1.0, "dipole_moment_D": 0.0, "highest_filled_level_eV": -6.69, "orbital_gap_eV": 2.63, "zero_point_energy_kJ_per_mol": 0.0, "entropy_at_298_K_J_per_mol_K": 181, "atoms_Å": "Au 0.000 0.000 0.000"}}, {"species": "Br", "name": "bromine atom", "formula": "Br", "smiles": "[Br]", "spin": "doublet", "⟨S²⟩_in_ωB97M-V": 0.752}], "run_times": ["search over shapes, conformers and spins, with the learned potential OrbMol-v2 (2 atoms): 9 s on 4 vCPUs (AMD EPYC).", "PBE0-D3(BJ) relaxations and vibrations, in the DFT code, 3 runs (1 to 2 atoms): 7 to 179 s each on 4 vCPUs (AMD EPYC, Intel Xeon).", "single points in four functionals, with PBE0's charges and bond orders, in the DFT code, 3 runs (1 to 2 atoms): 12 to 138 s each on 4 vCPUs (AMD EPYC, Intel Xeon).", "PBE0 single points without and with spin–orbit coupling, in the DFT code, 3 runs (1 to 2 atoms): 3 to 9 s each on 4 vCPUs (AMD EPYC).", "CCSD(T) in a triple-zeta basis, and MP2 in a quadruple-zeta one, in the DFT code (2 atoms): 10 s on 8 vCPUs (AMD EPYC).", "CCSD(T) in a triple-zeta basis, and MP2 in a quadruple-zeta one, in the DFT code, 2 runs (1 atoms): 4 to 8 s each on 4 vCPUs (AMD EPYC).", "PBE0-D3(BJ) single points of the two unrelaxed fragments, in the DFT code (1 atoms): 8 s on 4 vCPUs (AMD EPYC)."]}